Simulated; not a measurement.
{"formula": "MgZn3Se4", "space_group": "P-43m", "property": "a dopant's or impurity's charge states, levels and formation energy", "of": {"defect": "B on Mg's site"}, "series": ["Guests on Mg's site in MgZn3Se4 (P-43m)", "B on Mg's site in different crystals"], "results": {"r²SCAN": {"method": {"name": "r²SCAN supercell at one k-point, searched from several starting structures in PBEsol, corrected for its size, and set against HSE06's band edges, with the energies of the states that are stable or nearly so from a larger supercell of 96 atoms", "program": "VASP 6.6.1 for the supercells and the alignment of the band edges, and our DFT code for the host's permittivities, gap in HSE06 and competing phases, with our own scripts for the search, the relaxations and the size correction", "known_error": "As it's run here, 16 levels of single donors were 0.12 eV from measured ones on average, or 39% of their mean depth. It gave no value for 4 more, which may be the harder ones. The tests of the method as it's run here weren't blind: the calculation, and our rules for which values count, were refined after results on those cases had been seen, though nothing was fitted to them. With earlier builds and no larger supercell, a blind test missed our pass mark on 20 donors, whose depths were 0.15 eV from measured ones on average (75% of the mean depth). Formation energies were checked only for 8 interstitial 3d metals in Si, and were 0.43 eV (16%) from measured ones on average, and mostly too low.", "formation_energies": "They are VASP's, all lowered by 0.02 eV, which is our DFT code's difference from it on single points at a charge of +1, each with its own elements. That is because VASP's PAW files here are lighter."}, "values": {"host_band_gap_in_HSE06_eV": 2.64, "stable_charges": [1, 0], "transition_levels": [{"charges": "+1/0", "rests_on": "a hydrogen-like model with r²SCAN's band mass", "above_valence_band_eV": 2.61, "below_conduction_band_eV": 0.03, "kind": "shallow donor"}], "formation_energy_with_fermi_level_at_valence_band_top_eV": {"+1": -0.16, "0": 2.45, "-1": 5.16}, "formation_energy_with_fermi_level_in_mid_gap_eV": 1.16, "growth_for_these_energies": {"favours_the_defect": "most", "chemical_potentials_from_elements_at_0_K_eV": {"B": -0.17, "Mg": -2.64}, "in_equilibrium_with": ["the phases into which the crystal would decompose, in its place", "solid BSe from our own calculations", "solid MgSe from the Materials Project"]}}, "bader_charges": {"method": "Bader's partition of r²SCAN's density in our DFT code, on VASP's structures and spins, in units of e. They are usually much smaller than formal charges.", "by_the_cell's_charge": {"+1": {"guest": 0.78, "atom_that_it_replaces": 1.64, "nearest_neighbours": [{"element": "Se", "count": 4, "mean_charge": -0.72, "in_the_perfect_crystal": -1.04}]}}}, "second_code": {"method": "Our DFT code repeated the stable states in r²SCAN as single points on VASP's structures and spins, with its own PAW files and its own energies of the elements. It then searched each for a lower electronic state, with the spin free and the atoms held. The structures, the band edges, any change in a larger supercell and any hydrogen-like estimate are taken from the first calculation, so those aren't checked.", "formation_energy_from_the_elements_in_mid_gap": {"VASP_eV": 3.66, "dft_eV": 3.63, "difference_as_percent": -0.6}, "search_by_charge": {"+1": "It found no state more than 0.05 eV lower."}}}, "HSE06": {"method": {"name": "HSE06 supercell at one k-point, with the atoms relaxed from where r²SCAN left them after a search in PBEsol, and corrected for its size, with r²SCAN's changes of energy in a larger supercell of 96 atoms", "program": "Our DFT code, after the semilocal runs in VASP 6.6.1, with our own scripts for the search, the relaxations and the size correction", "known_error": "As it's run here, 19 levels of single donors were 0.10 eV from measured ones on average, or 32% of their mean depth. It gave no value for 1 more, which may be the harder ones. The tests of the method as it's run here weren't blind: the calculation, and our rules for which values count, were refined after results on those cases had been seen, though nothing was fitted to them. With an earlier build of VASP, no larger supercell and the atoms held, a blind test missed our pass mark on 20 donors, whose depths were 0.13 eV from measured ones on average (59% of the mean depth)."}, "values": {"host_band_gap_eV": 2.64, "stable_charges": [1, 0], "transition_levels": [{"charges": "+1/0", "rests_on": "a hydrogen-like model with r²SCAN's band mass", "above_valence_band_eV": 2.61, "below_conduction_band_eV": 0.03, "kind": "shallow donor"}]}}, "DD-RSH-CAM": {"method": {"name": "DD-RSH-CAM supercell at one k-point, with the atoms relaxed from where r²SCAN left them after a search in PBEsol, and corrected for its size, with r²SCAN's changes of energy in a larger supercell of 96 atoms", "program": "Our DFT code, after the semilocal runs in VASP 6.6.1, with our own scripts for the search, the relaxations and the size correction", "known_error": "As it's run here, 20 levels of single donors were 0.15 eV from measured ones on average, or 50% of their mean depth, and mostly too deep. The tests of the method as it's run here weren't blind: the calculation, and our rules for which values count, were refined after results on those cases had been seen, though nothing was fitted to them. With an earlier build of VASP, no larger supercell and the atoms held, a blind test missed our pass mark on 17 donors, whose depths were 0.19 eV from measured ones on average (79% of the mean depth)."}, "values": {"host_band_gap_eV": 3.37, "stable_charges": [1, -1], "further_charges_may_be_stable": true, "transition_levels": [{"charges": "+1/-1", "above_valence_band_eV": 3.27, "below_conduction_band_eV": 0.11}]}}}, "agreement": "The functionals r²SCAN, HSE06 and DD-RSH-CAM agree that this defect can turn positive (a donor level), but not on whether it can also turn negative (an acceptor level): in r²SCAN and HSE06 it is stable at a charge of +1 and 0; in DD-RSH-CAM at +1 and −1. A level counts here however deep it is, and needn't dope the crystal. Further charges may be stable in DD-RSH-CAM. The one level that can be compared is (+1/0): r²SCAN and HSE06 make it shallow by the same hydrogen-like model, and differ by under 1% of the gap. These results aren't independent: the hybrids start from r²SCAN's structures and spins, or from each other's, and try no other charge, and r²SCAN takes HSE06's band edges.", "formation_energy_from_the_elements_in_mid_gap": {"about": "The guest comes from its element at 0 K, and any atom that it replaces returns to its own, so no compound limits their chemical potentials. The Fermi level is in the middle of HSE06's gap, and each method has its own lowest charge there. The elements have r²SCAN's structures and magnetic orders in each method, but for weak moments and moves worth under 0.05 eV, and any change that r²SCAN found in a larger supercell is added in each. Unless it's noted otherwise, the r²SCAN and rev-vdW-DF2 values are VASP's, shifted by our DFT code's difference from it on single points in r²SCAN. The HSE06 value comes from the same code and supercells as its levels, with no dispersion forces. The rev-vdW-DF2 value comes from single points in VASP on r²SCAN's structures and spins, at each charge within 0.5 eV of the lowest in r²SCAN. HSE06's and rev-vdW-DF2's formation energies haven't been checked against measurements.", "r²SCAN": {"program": "VASP, shifted towards our DFT code", "charge": 1, "energy_eV": 3.63}, "HSE06": {"program": "our DFT code", "charge": 1, "energy_eV": 3.39, "by_charge_with_fermi_level_at_valence_band_top_eV": {"+1": 2.07}}, "rev-vdW-DF2": {"program": "VASP, shifted towards our DFT code", "charge": 1, "energy_eV": 3.14}, "agreement": {"on_the_sign": "they agree", "spread_eV": 0.49, "spread_as_percent_of_the_mean_size": 14}}, "explaining_quantities": {"about": "These are for the first supercell, and the charges that came out stable, except those whose energy is only an estimate. Each functional relaxes from the last one's structure, and stops once it's predicted to gain under 8 meV more (16 in r²SCAN, after its first step), so distances may be a few hundredths of an Å off its own minimum, or still the last one's. One k-point can split bonds that should be equal, by as much as 6% for a soft centre in a narrow gap, and so a splitting of that size doesn't show a real distortion. A guest's move off its site may be false too. Orbitals are Kohn–Sham ones at the supercell's one k-point, which misses the band edges, and count from that functional's own valence-band top with no correction for the cell's charge, so they aren't transition levels. The nearest atoms needn't all be bonded.", "host_band_edges_on_r²SCAN's_structure_with_the_mean_potentials_aligned": {"r²SCAN": {"valence_band_top_eV": 0.0, "conduction_band_bottom_eV": 2.13}, "HSE06": {"valence_band_top_eV": -0.35, "conduction_band_bottom_eV": 2.29}}, "host_static_permittivity_in_r²SCAN_principal_values": [8.8, 8.8, 8.8], "r²SCAN": {"moments_and_shares": "within VASP's atomic spheres", "nearest_atoms_of_the_replaced_atom_Å": {"Se": [2.54, 2.54, 2.54, 2.54]}, "by_charge": {"+1": {"nearest_atoms_Å": {"Se": [2.13, 2.13, 2.14, 2.14]}, "guest_off_its_site_Å": 0.02, "largest_move_of_a_host_atom_Å": 0.42, "the_cell's_moment_μB": 0, "highest_filled_orbital": {"eV": -0.4, "percent_on_the_guest": 0}, "lowest_empty_orbital": {"eV": 3.24, "percent_on_the_guest": 18}}}}, "HSE06": {"moments_and_shares": "Hirshfeld's and Voronoi's, in our DFT code", "nearest_atoms_of_the_replaced_atom_Å": {"Se": [2.54, 2.54, 2.54, 2.54]}, "by_charge": {"+1": {"nearest_atoms_Å": {"Se": [2.12, 2.12, 2.13, 2.14]}, "guest_off_its_site_Å": 0.04, "largest_move_of_a_host_atom_Å": 0.44, "the_cell's_moment_μB": 0, "highest_filled_orbital": {"eV": -0.42, "percent_on_the_guest": 0}, "lowest_empty_orbital": {"eV": 3.89, "percent_on_the_guest": 11}}}}, "DD-RSH-CAM": {"moments_and_shares": "Hirshfeld's and Voronoi's, in our DFT code", "nearest_atoms_of_the_replaced_atom_Å": {"Se": [2.53, 2.53, 2.53, 2.53]}, "by_charge": {"+1": {"nearest_atoms_Å": {"Se": [2.11, 2.11, 2.12, 2.12]}, "guest_off_its_site_Å": 0.04, "largest_move_of_a_host_atom_Å": 0.44, "the_cell's_moment_μB": 0, "highest_filled_orbital": {"eV": -0.41, "percent_on_the_guest": 0}, "lowest_empty_orbital": {"eV": 4.53, "percent_on_the_guest": 14}}, "-1": {"nearest_atoms_Å": {"Zn": [2.08], "Se": [2.09, 2.15, 2.15]}, "guest_off_its_site_Å": 1.22, "largest_move_of_a_host_atom_Å": 1.21, "the_cell's_moment_μB": 0, "highest_filled_orbital": {"eV": 1.32, "percent_on_the_guest": 24}, "lowest_empty_orbital": {"eV": 4.52, "percent_on_the_guest": 11}}}}}, "structure": {"host": {"relaxed_in": "r²SCAN", "relaxed_by": "our DFT code", "cell": {"a": 5.738}, "sites": [["Mg", "1a", 0, 0, 0], ["Zn", "3c", 0, 0.5, 0.5], ["Se", "4e", 0.2562, 0.2562, 0.2562]], "starting_structure": "an ordered model of a disordered alloy, made by putting other elements into a structure from the Materials Project or the Crystallography Open Database and relaxing it with the learned potential PET-OMat"}, "defect_in_r²SCAN": {"supercell_vectors_Å": [[-5.738, -5.738, 5.738], [-5.738, 5.738, 5.738], [-5.738, 0.0, -11.475]], "the_16_nearest_atoms_from_the_guest_by_charge_Å": {"+1": [["Se", 1.23, 1.23, 1.23], ["Se", -1.23, 1.23, -1.24], ["Se", -1.24, -1.23, 1.23], ["Se", 1.25, -1.23, -1.24], ["Zn", 2.81, 2.78, -0.07], ["Zn", -2.81, 2.79, 0.06], ["Zn", -0.05, -2.8, -2.8], ["Zn", 0.06, -2.81, 2.8], ["Zn", -0.06, 2.8, 2.82], ["Zn", -2.8, -2.82, -0.08], ["Zn", 2.81, -2.82, 0.06], ["Zn", -2.8, 0.06, 2.82], ["Zn", -2.81, -0.07, -2.82], ["Zn", 2.81, -0.08, 2.81], ["Zn", 0.07, 2.8, -2.83], ["Zn", 2.81, 0.06, -2.83]]}}}, "notes": {"on all the methods": ["Charges from +1 to −3 were calculated, in a supercell of 48 atoms whose images lie 9.9 Å apart. There, at one mean-value k-point, away from Γ, VASP relaxed 51 defect structures with PBEsol, and then, with r²SCAN, the best at each charge that the defect held. A relaxation stops, often at its first step in the second functional, once it is predicted to gain under 4 meV more in the first or 8 meV in the second (16 after its first step), and that gain is counted. One that runs out of steps may have up to 50 meV left. The size correction (after Kumagai and Oba) uses a static permittivity of 8.8. Of the structures in PBEsol, 28 began from random distortions, at charges of +1, 0 and −1. Where PBEsol left other forms near the best there, the lowest few were relaxed in r²SCAN too. Last, five in PBEsol began from the best structure of a nearby charge. That stage found no clearly lower state that is counted.", "Only the nearest neighbours are listed, so longer bonds may be left out.", "Every value leaves out spin–orbit coupling, which in r²SCAN narrows the host's gap by 0.12 eV (6%).", "The host was relaxed with its symmetry kept. On a coarser k-mesh that both codes took, VASP's gap with the supercell's PAW files differs from our DFT code's in HSE06 by −0.017 eV (−0.7%), and in DD-RSH-CAM by −0.040 eV (−1.2%).", "DD-RSH-CAM's share of exact exchange comes from the electronic permittivity in r²SCAN, and wasn't made self-consistent. Fitted to the screening in the random-phase approximation on r²SCAN's bands, its inverse range is 1.21 Å⁻¹.", "The search can still miss a lower structure. In 91 settled defects of a random sample, twelve further random starting structures at each charge that they held lowered the least energy at some Fermi level by over 0.1 eV in 11, in r²SCAN's first supercell. The median of those falls was 0.4 eV (17% of the gap), and the largest 1.9 eV. Counting unstable charges too, 27 of 424 states fell by over 0.1 eV. This record's values include no such further random structures.", "To scale any error here, 0.1 eV is 3.8% of this crystal's gap in HSE06. The tests and other runs of ours that the methods' notes cite mostly used earlier builds of the programs."], "on r²SCAN": ["Aligned by the mean electrostatic potential, HSE06's valence-band top lies 0.35 eV below r²SCAN's, and its conduction-band bottom 0.17 eV above r²SCAN's, whose gap is 2.13 eV with the supercell's settings. Unless it is said below, a deep level stays put while those edges move, so its depth changes by that edge's shift.", "With r²SCAN, VASP also relaxed the states that are stable or nearly so in a larger supercell, of 96 atoms whose images lie 14.1 Å apart, and corrected them likewise. That changed their energies by +0.02 eV at +1, −0.01 eV at 0 and +0.03 eV at −1. The results include those changes, while the structures are the first cell's. Any other charge takes the change of the nearest one that was repeated. Counting from the valence-band top, the first cell alone gave (+1/0) shallow, about 0.028 eV from the conduction-band bottom by a hydrogen-like model.", "The level (+1/0) is shallow: no deeper state of its electron was found by a search that began in PBEsol, and a hydrogen-like model with a calculated band mass of 0.16 free-electron masses binds it by roughly 0.028 eV. No negative state was found to be stable in the gap (though the crossing (+1/−1) lies only 0.02 eV inside the conduction band).", "At a charge of +1, it has 4 Se at 2.14 Å, where Mg had 4 Se at 2.55 Å.", "At a charge of −1 it or the atoms near it can rearrange, but the best such structure that was found misses being stable by 0.07 eV where it comes nearest: it has 1 Zn at 2.04 Å and 3 Se at 2.10 to 2.17 Å, where Mg had 4 Se at 2.55 Å (of which 1 Se is now 3.67 Å away), and lies 1.2 Å off the site, and one Zn atom has moved 1.3 Å towards the defect's site.", "These energies put the crystal 14 meV per atom above its competing phases of other formulas, which is within the functional's error, so it is taken as level with them, which narrows the chemical potentials' range or fixes them.", "With the Fermi level at the valence-band top, the formation energy is 9.00 eV at a charge of −2 and 12.22 eV at −3. By these runs those charges are never stable, and in a larger cell the defect may not keep them.", "With the Fermi level less than 0.16 eV above the valence-band top its energy is below zero, so it would form until it had pushed the Fermi level back.", "HSE06 often makes so wide a gap too narrow, by a few tenths of an eV or, in the widest, by over 2 eV, so levels may lie further from one edge or both than is given, and one just inside the true gap may be missed. The edges' error also passes into the formation energies of charged states, and of those with a shallow or localised carrier.", "The chemical potentials rest on energies at 0 K in r²SCAN, by our DFT code, of the elements, the host and any competing phases, each relaxed within its symmetry and searched for lower magnetic states in small cells. Those phases were picked from lists of known and predicted crystals by earlier calculations and learned potentials' estimates, so one may have been missed. Unmeasured cells that seem to be only the host with a little of the guest weren't counted.", "The formation energy depends only on the difference between the two chemical potentials, and other pairs may give the same.", "The potentials depend on a compound of which our lists have no measured structure. If it isn't really so stable, the defect would usually cost less."], "on HSE06": ["Our DFT code then relaxed the perfect cell and five of the defect's structures in HSE06, on the same lattice. The perfect cell's atoms moved by up to 0.01 Å, which gained 0.00 eV, and the defect's structures were given the same moves beforehand. The valence-band top and the gap of 2.64 eV are HSE06's by our DFT code for the crystal's own cell, whose atoms were relaxed likewise, but on a k-mesh and with its symmetry kept. That hardly changed the gap.", "At each structure's end our DFT code searched for a lower electronic state, with the net spin free. The atoms were held in that search, so it can miss a state that is lower only once they have moved. For the states that count it found none more than 0.03 eV lower.", "With r²SCAN, VASP also relaxed the states that are stable or nearly so in a larger supercell, of 96 atoms whose images lie 14.1 Å apart, and corrected them likewise. That changed their energies by +0.02 eV at +1, −0.01 eV at 0 and +0.03 eV at −1. HSE06 wasn't run in that cell, and its energies at those charges are given the same changes. Any other charge takes the change of the nearest one that was repeated.", "As the Fermi level rises through the gap, the defect's charge goes from +1 to 0. (+1/0) is shallow: no deeper state of its electron was found, and a hydrogen-like model with a calculated band mass of 0.16 free-electron masses binds it by roughly 0.028 eV. No negative state was found to be stable in the gap (though the crossing (+1/−1) lies only 0.15 eV inside the conduction band).", "Counting from the valence-band top, the study from r²SCAN's energies, in the same gap, has (+1/0) shallow, about 0.028 eV from the conduction-band bottom by a hydrogen-like model.", "At a charge of +1, it has 4 Se at 2.13 Å, where Mg had 4 Se at 2.54 Å.", "At a charge of −1 it can rearrange, but the best such structure that was found misses being stable by 0.33 eV where it comes nearest: it has 1 Zn at 2.05 Å and 3 Se at 2.10 to 2.16 Å, where Mg had 4 Se at 2.54 Å (of which 1 Se is now 3.61 Å away), and lies 1.2 Å off the site, and one Zn atom has moved 1.3 Å towards the defect's site.", "The defect's own relaxation in HSE06 gained 0.01 eV at +1, 0.01 eV at 0, 0.01 eV at −1, 0.02 eV at −2 and 0.06 eV at −3.", "A shallow level's depth isn't the hybrid's own, since the model takes the mass and permittivity that the study in r²SCAN used. HSE06 often makes so wide a gap too narrow, by a few tenths of an eV or, in the widest, by over 2 eV, so levels may lie further from one edge or both than is given, and one just inside the true gap may be missed."], "on DD-RSH-CAM": ["Our DFT code then relaxed the perfect cell and five of the defect's structures in DD-RSH-CAM, on the same lattice. The perfect cell's atoms moved by up to 0.02 Å, which gained 0.03 eV, and the defect's structures were given the same moves beforehand. The valence-band top and the gap of 3.37 eV are DD-RSH-CAM's by our DFT code for the crystal's own cell, whose atoms were relaxed likewise, but on a k-mesh and with its symmetry kept. That widened the gap by 0.01 eV. DD-RSH-CAM's share of exact exchange falls from 100% at short range to 17% at long range, which is the inverse of the crystal's electronic permittivity, and is half way between at 0.4 Å.", "At each structure's end our DFT code searched for a lower electronic state, with the net spin free. The atoms were held in that search, so it can miss a state that is lower only once they have moved. For the states that count it found none more than 0.03 eV lower.", "With r²SCAN, VASP also relaxed the states that are stable or nearly so in a larger supercell, of 96 atoms whose images lie 14.1 Å apart, and corrected them likewise. That changed their energies by +0.02 eV at +1, −0.01 eV at 0 and +0.03 eV at −1. DD-RSH-CAM wasn't run in that cell, and its energies at those charges are given the same changes. Any other charge takes the change of the nearest one that was repeated.", "As the Fermi level rises through the gap, the defect's charge goes from +1 to −1. (+1/−1) lies 3.27 eV above the valence-band top and 0.11 eV below the conduction-band bottom. It takes more than one electron at once, but there the charge 0 lies 0.08 eV higher by a hydrogen-like estimate, so near that a negative U isn't shown.", "Counting from the valence-band top, the study from r²SCAN's energies, in HSE06's gap of 2.6 eV, has (+1/0) shallow, about 0.028 eV from the conduction-band bottom by a hydrogen-like model.", "At a charge of +1, it has 4 Se at 2.12 Å, where Mg had 4 Se at 2.53 Å. At a charge of −1, it has 1 Zn at 2.08 Å and 3 Se at 2.09 to 2.15 Å, where Mg had 4 Se at 2.53 Å (of which 1 Se is now 3.64 Å away), and lies 1.2 Å off the site, and one Zn atom has moved 1.2 Å towards the defect's site.", "The defect's own relaxation in DD-RSH-CAM gained 0.01 eV at +1, 0.02 eV at 0, 0.04 eV at −1, 0.07 eV at −2 and 0.12 eV at −3.", "A charge of 0 came out stable in r²SCAN, and here its energy is only an estimate, so the level that skips it may be false.", "The level (+1/−1) lies so near the conduction-band bottom that the charge −1 may not be stable."]}, "run_times": ["HSE06 single point, with a search for lower states, in our DFT code (48 atoms): 303 s on 8 vCPUs (Intel Xeon).", "HSE06 relaxation, with a search for lower states, in our DFT code, 6 runs (48 atoms): 132 to 259 s each on 8 vCPUs (AMD EPYC, Intel Xeon).", "HSE06 band edges of the host in our DFT code (8 atoms): 8 s on 16 vCPUs (AMD EPYC).", "HSE06 relaxation of the host's own cell in our DFT code (8 atoms): 14 s on 8 vCPUs (AMD EPYC).", "HSE06 band edges of the host in our DFT code (8 atoms): 13 s on 8 vCPUs (AMD EPYC).", "DD-RSH-CAM single point, with a search for lower states, in our DFT code (48 atoms): 296 s on 8 vCPUs (Intel Xeon).", "DD-RSH-CAM relaxation, with a search for lower states, in our DFT code, 6 runs (48 atoms): 186 to 1,442 s each on 8 vCPUs (AMD EPYC, Intel Xeon).", "DD-RSH-CAM band edges of the host in our DFT code (8 atoms): 13 s on 16 vCPUs (AMD EPYC).", "DD-RSH-CAM relaxation of the host's own cell in our DFT code (8 atoms): 32 s on 8 vCPUs (Intel Xeon).", "DD-RSH-CAM band edges of the host in our DFT code (8 atoms): 18 s on 8 vCPUs (Intel Xeon).", "HSE06 single point of a reference in our DFT code, 2 runs (2 to 12 atoms): 17 to 18 s each on 8 vCPUs (AMD EPYC).", "r²SCAN single point, with a search for lower states, in our DFT code, 2 runs (48 atoms): 52 to 55 s each on 8 vCPUs (AMD EPYC, Intel Xeon).", "r²SCAN single point of a reference in our DFT code, 2 runs (2 to 12 atoms): 3 to 4 s each on 8 vCPUs (AMD EPYC)."]}